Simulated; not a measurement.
{"formula": "VCr2Mn", "space_group": "F-43m", "property": "orbital make-up of the electronic states", "method": {"name": "r²SCAN, with Löwdin's projections of the states", "program": "our DFT code", "known_error": "In our tests on 61 crystals, our DFT code and VASP agreed within 0.05 eV on a centre and 1 point on a share nine times in ten, but another choice of orbitals often changes a share by 10 to 60% of itself, and typically moves a centre by 0.1 eV, or by 0.3 for an early metal's d and 0.7 for a metal's p."}, "notes": ["Our DFT code projects the states on free atoms' orbitals, made orthogonal by Löwdin's method, and our own script averages over energy, so counts and shares are approximate.", "A shell's centre is the mean energy of the middle 80% of its filled states, over all its element's atoms, and its marks are the means around their 10% and 90% points. Its count includes its share of the bonds, so a formally empty shell has one too.", "Energies are from the Fermi level, and states are counted down to −12 eV, or −17 for V 3d and Cr 3d. A shell may have gaps between its marks, so its centre is a mean and needn't be a level. Weight in a distant band can pull a mark far out, and the centre too.", "Densities of states are of both spins, and are converged to about 5%, except beside narrow peaks and in dips. Those at the Fermi level are averaged over about 0.1 eV, so beside a steep edge they take in its tail.", "The rest of the states lies in shells that aren't named, such as most elements' outer s, or in no orbital, as between the atoms. Most metals' empty p shells aren't projected on, so their neighbours' counts and shares take in part of that weight.", "The remaining notes are on the crystal's structure and ground state.", "r²SCAN puts the magnetic metals Cr, Fe and Co too low in energy beside many of their compounds, so one that has been made can seem unstable, most of all where that element is among its competing phases.", "r²SCAN can give a metal moments that are too large, or that the real one lacks, and can choose the wrong order.", "r²SCAN's large moments on Cr made several metals' volumes over 5% too large in our tests."], "structure": {"cell": {"a": 5.944}, "sites": [["V", "4a", 0, 0, 0], ["Cr", "4b", 0.5, 0.5, 0.5], ["Cr", "4c", 0.25, 0.25, 0.25], ["Mn", "4d", 0.75, 0.75, 0.75]], "relaxed_in": "r²SCAN", "starting_structure": "a calculated one from the Open Quantum Materials Database"}, "values": {"filled_shells": {"V 3d": {"electrons_per_atom": 3.9, "centre_eV": -1.79, "lower_mark_eV": -3.7, "upper_mark_eV": -0.7}, "Cr 3d": {"electrons_per_atom": 5.1, "centre_eV": -2.32, "lower_mark_eV": -3.8, "upper_mark_eV": -1.1}, "Mn 3d": {"electrons_per_atom": 5.7, "centre_eV": -2.82, "lower_mark_eV": -3.9, "upper_mark_eV": -1.3}}, "states_at_the_fermi_level_per_eV_per_atom": 0.19, "mean_states_per_eV_per_atom_in_ranges_from_the_fermi_level": {"−1.5 to 0 eV": 0.98, "−0.3 to 0 eV": 0.19, "0 to 0.3 eV": 0.25, "0 to 1.5 eV": 0.9}, "shares_at_the_fermi_level_percent": {"Cr 3d": 32, "Mn 3d": 25, "V 3d": 12, "the rest": 30}, "states_at_the_fermi_level_per_eV_per_atom_of_its_element": {"V 3d": 0.092, "Cr 3d": 0.12, "Mn 3d": 0.19}}, "ground_state": {"method": "r²SCAN", "program": "our DFT code", "energy_above_hull_meV_per_atom": 30, "magnetic_order": "ferrimagnetic"}, "notes_on_the_results": {"notes": ["Within 1.5 eV of the Fermi level the density of states, per eV and atom and averaged over about 0.1 eV, is highest (1.84) at +1.30 eV. Within 1.5 eV of the Fermi level it is lowest (0.18) at −0.05 eV."]}, "run_times": {"this_property": ["Our DFT code, r²SCAN single point with density of states (4 atoms, 10×10×10 k-mesh, 19×19×19 k-mesh for the density of states, spin-polarised): 45 s on 4 vCPUs (AMD EPYC)."]}}